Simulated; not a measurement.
{"formula": "Na4Ca2TiAs4", "space_group": "Cc", "property": "relaxed structure and formation energy", "method": {"name": "r²SCAN+rVV10", "program": "dft"}, "notes": ["A learned potential took the relaxation's first steps, and DFT finished it. No distortion of lower symmetry was looked for, except any that an order of spins or orbitals brings, so the crystal may be unstable against one.", "The hull is built from a list of measured and predicted phases of these elements, in the same method. Most of those were relaxed by a learned potential and then loosely by DFT, which in a few left the potential's cell as it was.", "In our tests the cohesive energies of 22 transition metals missed by 0.4 eV per atom on average, and a compound carries its elements' errors in proportion.", "A label such as Na1 counts that element's sites, in the structure's order.", "Our list of phases has no other structure of this formula, so none was compared.", "The gap in r²SCAN+rVV10 is typically 20 to 30% too narrow, by our tests."], "values": {"formation_energy_eV_per_atom": -0.97, "energy_above_hull_meV_per_atom": 0, "cohesive_energy_eV_per_atom": 3.35, "band_gap_eV": 1.52, "gap_is_direct": false, "least_direct_gap_eV": 1.76, "density_g_per_cm3": 3.12, "volume_Å3_per_atom": 25.13, "magnetic_order": "none", "dimensions_of_bonding": 3, "is_polar": true, "nearest_neighbours_Å": {"Ti–As": 2.43, "Na–As": 2.84, "Ca–As": 2.97}, "neighbours": {"Na1 and Na2": "4 As at 2.84 to 3.19 Å [NaAs₄, with angles of 80 to 141°]", "Na3": "6 As at 2.99 to 3.56 Å, 2 Na at 3.30 and 3.33 Å and 1 Ti at 3.31 Å [NaAs₆ octahedron, uneven bonds, angles 70 to 101°]", "Na4": "4 As (2 at 2.92, 1 at 2.97 and 1 at 3.24 Å) [NaAs₄, with angles of 81 to 136°]", "Ca1": "6 As at 2.97 to 3.46 Å, 1 Ti at 3.25 Å and 2 Na at 3.40 and 3.45 Å [CaAs₆ octahedron, uneven bonds, angles 73 to 102°]", "Ca2": "5 As at 3.01 to 3.20 Å [CaAs₅ square pyramid; 1 more As at 3.72 Å]", "Ti": "4 As at 2.43 to 2.47 Å [TiAs₄ tetrahedron]", "As1": "1 Ti at 2.45 Å, 4 Na (3 at 2.91 to 2.97 and 1 at 3.45 Å) and 3 Ca (1 at 2.98, 1 at 3.03 and 1 at 3.26 Å)", "As2": "1 Ti at 2.47 Å, 4 Na at 2.87 to 3.12 Å and 3 Ca (1 at 3.05, 1 at 3.18 and 1 at 3.20 Å)", "As3": "1 Ti at 2.43 Å, 5 Na at 2.84 to 3.35 Å and 2 Ca at 3.04 and 3.17 Å", "As4": "1 Ti at 2.46 Å, 3 Ca (1 at 2.97, 1 at 3.01 and 1 at 3.46 Å) and 5 Na at 2.99 to 3.56 Å"}, "shortest_distances_of_other_pairs_Å": {"Ca–Ca": 3.74}, "lowest_mixture_of_other_formulas": [{"formula": "Na8TiAs4", "space_group": "Fd-3m", "share_of_atoms": 0.591, "formation_energy_eV_per_atom": -0.674, "structure_is_from": "the Materials Project"}, {"formula": "Ca4TiAs4", "space_group": "P-43n", "share_of_atoms": 0.409, "formation_energy_eV_per_atom": -1.319, "structure_is_by_analogy": true}], "energy_above_that_mixture_meV_per_atom": -32}, "structure": {"cell": {"a": 9.367, "b": 16.24, "c": 7.273, "beta": 92.02}, "sites": [["Na", "4a", 0, 0.0705, 0], ["Na", "4a", 0.0931, 0.4274, 0.548], ["Na", "4a", 0.0894, 0.2329, 0.6922], ["Na", "4a", 0.2997, 0.3593, 0.0231], ["Ca", "4a", 0.2908, 0.0268, 0.6911], ["Ca", "4a", 0.5004, 0.2358, 0.6993], ["Ti", "4a", 0.2982, 0.1668, 0.3056], ["As", "4a", 0.0052, 0.4081, 0.9343], ["As", "4a", 0.0812, 0.0934, 0.3973], ["As", "4a", 0.2905, 0.3079, 0.4139], ["As", "4a", 0.2997, 0.1614, 0.9677]], "relaxed_in": "r²SCAN+rVV10", "before_relaxation": {"source": "a guess, made by putting other elements into another crystal's structure, and relaxing or resizing it with learned potentials", "space_group": "Cc", "cell": {"a": 9.461, "b": 16.387, "c": 7.32, "beta": 92}, "sites": [["Na", "4a", 0, 0.0709, 0], ["Na", "4a", 0.0889, 0.4264, 0.5472], ["Na", "4a", 0.0912, 0.2314, 0.6918], ["Na", "4a", 0.2987, 0.3584, 0.0235], ["Ca", "4a", 0.289, 0.0272, 0.6868], ["Ca", "4a", 0.4977, 0.2351, 0.6974], ["Ti", "4a", 0.2967, 0.1666, 0.3013], ["As", "4a", 0.0023, 0.4073, 0.9347], ["As", "4a", 0.0807, 0.0939, 0.3949], ["As", "4a", 0.2892, 0.3069, 0.4125], ["As", "4a", 0.3011, 0.1601, 0.9652]]}}, "notes_on_the_results": {"notes": ["Through its 4 to 6 As, each Na shares faces with 0 to 2 Na, 0 to 1 Ca and 0 to 1 Ti, edges with 0 to 2 Na, 2 to 4 Ca and 1 Ti, and corners with 9 to 12 Na (Na–As–Na 84 to 149°), 4 to 7 Ca and 1 to 2 Ti. Through its 6 As, Ca1 shares faces with 2 Na, 2 Ca and 1 Ti, edges with 4 Na, 1 Ca and 1 Ti, and corners with 12 Na, 4 Ca (Ca–As–Ca 117 to 141°) and 1 Ti. Through its 5 As, Ca2 shares a face with 1 Na, edges with 6 Na, 1 Ca and 2 Ti, and corners with 8 Na, 6 Ca (Ca–As–Ca 117 to 141°) and 1 Ti. Through its 4 As, Ti shares faces with 1 Na and 1 Ca, edges with 4 Na and 3 Ca, and corners with 7 Na and 2 Ca.", "The formation energy is relative to bcc Na, fcc Ca, ω-Ti (lower in r²SCAN+rVV10 than its usual form) and grey As.", "The relaxed crystal is itself among the listed phases, one built by analogy with a form of Na₄Sr₂TiAs₄.", "No moments survive from a start with parallel spins.", "The band gap is indirect, from a point near k = (0.17, 0.93, 0.33) to Γ. The least direct gap lies at a point near k = (0.11, 1, 0.3). Here k is in the reciprocal axes of the conventional cell."], "on_the_method": {"known_error": "On compounds with a large volume per atom in our tests, it missed measured formation enthalpies by 0.06 eV per atom and volumes by 1.7% on average. Its competing phases and elements may have used any of our builds. Put on one zero, their energies agreed within 0.13 meV per atom in nine of ten, but about one magnetic run in fifty ended in another state."}}, "run_times": {"relaxation_and_ground_state": ["The learned potential PET-MAD, first guess at the structure, which DFT may not use (22 atoms): 10 s on 4 vCPUs (Intel Xeon).", "r²SCAN+rVV10 single point, 2 runs (22 atoms): 17 s (24 k-points, spin-polarised) and 27 s (80 k-points) on 16 vCPUs (Intel Xeon).", "r²SCAN+rVV10 relaxation (22 atoms, 24 k-points, 5 steps): 21 s on 16 vCPUs (Intel Xeon).", "r²SCAN+rVV10 single point with band energies, 3 runs (22 atoms, 24 k-points): from 26 s (bands at 30 k-points) to 46 s (bands at 67 k-points) on 16 vCPUs (Intel Xeon), summing to 1.7 min.", "Together these used 45 vCPU-minutes."]}}